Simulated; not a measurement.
{"formula": "Cd2(SO4)(OH)2", "space_group": "C2/c", "property": "point defect", "of": {"defect": "interstitial O"}, "method": {"name": "DD-RSH-CAM supercell at one k-point, with the atoms held where r²SCAN left them after a search in PBEsol, and corrected for its size", "program": "VASP 6.6.1, with our DFT code for the band gap and the permittivities, and pydefect 0.10.1 for the correction"}, "notes": ["Charges from +2 to −2 were calculated, in a supercell of 88 atoms whose images lie 10.1 Å apart. There, at one mean-value k-point, away from Γ, VASP relaxed 16 defect structures with PBEsol, and then, with r²SCAN, the best at each charge that the defect held. A relaxation stops, often at its first step in the second functional, once it is predicted to gain under 4 meV more in the first or 8 meV in the second, and that gain is counted. One that runs out of steps may have up to 50 meV left. The size correction (after Kumagai and Oba) uses a static permittivity of 7.0 to 8.1 by axis.", "Each charge's spin was chosen at a k-point that splits degenerate levels, and in PBEsol unless another came close there, so a higher one may be the true one. Only its likeliest places were calculated, so a lower one may have been missed. Only the nearest neighbours are listed, so longer bonds may be left out.", "The remaining notes are on the crystal's structure and ground state.", "The gap in r²SCAN is typically 20 to 30% too narrow, by our tests."], "caution": "Some of these results are doubtful; see the notes after them.", "structure": {"cell": {"a": 11.602, "b": 7.753, "c": 6.485, "beta": 116.74}, "sites": [["Cd", "8f", 0.2487, 0.0974, 0.1866], ["H", "8f", 0.0904, 0.1398, 0.6931], ["S", "4e", 0, 0.3132, 0.25], ["O", "8f", 0.0417, 0.2056, 0.108], ["O", "8f", 0.1093, 0.4248, 0.4058], ["O", "8f", 0.1816, 0.1335, 0.7995]], "relaxed_in": "r²SCAN", "starting_structure": "a calculated one from the Materials Project"}, "values": {"host_band_gap_eV": 6.92, "stable_charges": [2, 1, 0, -2], "transition_levels": [{"charges": "+2/+1", "above_valence_band_eV": 1.26, "below_conduction_band_eV": 5.65}, {"charges": "+1/0", "above_valence_band_eV": 2.77, "below_conduction_band_eV": 4.15}, {"charges": "0/-2", "above_valence_band_eV": 5.23, "below_conduction_band_eV": 1.68}]}, "ground_state": {"method": "r²SCAN", "program": "our DFT code", "energy_above_hull_meV_per_atom": 0, "magnetic_order": "none"}, "notes_on_the_results": {"notes": ["VASP then ran DD-RSH-CAM on five of the defect's structures and on the perfect cell, with the atoms held. Those are the states that were stable in r²SCAN or might become so, and the hybrid hasn't tested any other charge. The valence-band top is the perfect cell's highest level, moved by r²SCAN's step from its k-point to the true top, and the gap of 6.9 eV is DD-RSH-CAM's by our DFT code. DD-RSH-CAM's share of exact exchange falls from 100% at short range to 34% at long range, which is the inverse of the crystal's electronic permittivity, and is half way between at 0.3 Å.", "As the Fermi level rises through the gap, the defect's charge goes from +2 to +1, then 0, then −2. (+2/+1) lies 1.26 eV above the valence-band top and 5.65 eV below the conduction-band bottom. (+1/0) lies 2.77 eV above the valence-band top and 4.15 eV below the conduction-band bottom. (0/−2) lies 5.23 eV above the valence-band top and 1.68 eV below the conduction-band bottom. It takes more than one electron at once (negative U), and there the charge −1 lies 0.94 eV higher.", "Counting from the valence-band top, the study from r²SCAN's energies, in HSE06's gap of 4.6 eV, has (+1/0) at 1.25 eV; (0/−2) at 3.15 eV. That puts (+1/0) 3.32 eV and (0/−2) 1.42 eV below HSE06's conduction-band bottom.", "At a charge of −2, it has 1 S at 1.52 Å, and 2 O atoms have moved 1.0 Å away from it. At a charge of 0, it has 1 O at 1.47 Å, and one O atom has moved 0.9 Å away from it. At a charge of +1, with one unpaired electron and 95% of the atoms' spin on two O, it has 1 H at 1.07 Å, and one H atom has moved 0.9 Å off its site. At a charge of +2, it has 2 O at 1.42 to 1.46 Å, and one Cd atom has moved 1.2 Å away from it.", "At a charge of +1, DD-RSH-CAM leaves a force of 3.1 eV/Å, net of any in the perfect cell, on an atom, so that state might gain up to some tenths of an eV by relaxing.", "In the study in r²SCAN, the last hole at a charge of +2 is bound hardly more deeply, if at all, than one that traps itself in the perfect crystal, which gains 0.66 eV with its self-interaction avoided. So it may belong or pass to the host, and that charge may not be stable. In our tests on nine oxides of Zn, Cd or main-group metals, DD-RSH-CAM's gap was always wider than the measured one, by 0.7 eV on average. So this gap may be too wide, and levels may lie nearer one edge or both than is given."], "on_the_method": {"known_error": "This sort of defect wasn't checked systematically, but donors' levels deeper than 0.1 eV were 0.4 eV from measured ones on average, and anion vacancies' 0.2 eV."}}, "run_times": {"this_property": ["Our DFT code, r²SCAN DFPT permittivity and Born charges with their ground state (22 atoms, 36 k-points, further k-points of its own for the field's response): 24 s on 16 vCPUs (AMD EPYC).", "Our DFT code, RPA@r²SCAN dielectric matrix at one q-point with its ground state (22 atoms, 2 k-points, 1,087 empty bands, 150 eV screening cutoff): 32 s on 16 vCPUs (Intel Xeon).", "Our DFT code, DD-RSH-CAM single point (22 atoms, 3×3×3 k-mesh): 43 s on 16 vCPUs (AMD EPYC).", "Our DFT code, DD-RSH-CAM's screened stand-in single point with band energies (22 atoms, 3×3×3 k-mesh, bands at 1 k-point): 1.8 min on 16 vCPUs (Intel Xeon).", "Our DFT code, r²SCAN single point (22 atoms, 36 k-points): 15 s on 4 vCPUs (Intel Xeon).", "Our DFT code, HSE06 single point with band energies (22 atoms, 3×3×3 k-mesh, bands at 1 k-point): 52 s on 16 vCPUs (AMD EPYC).", "Our DFT code, r²SCAN single point with band energies (22 atoms, 75 k-points, bands at 4 k-points): 21 s on 4 vCPUs (Intel Xeon).", "Our DFT code, r²SCAN DFPT Γ-point phonons, permittivity and Born charges with their ground state (22 atoms, 36 k-points, further k-points of its own for the field's response): 46 s on 16 vCPUs (AMD EPYC).", "pydefect, finite-size charge corrections, 20 runs: 2 to 3 s each on 4 vCPUs, summing to 45 s.", "Its runs, timed or not, include those on the perfect crystal, and the semilocal search for the defect's structures."]}}